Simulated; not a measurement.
{"formula": "Sr2ScAlS5", "space_group": "Cmc2_1", "property": "electric field gradients and quadrupole couplings", "method": {"name": "r²SCAN", "program": "dft", "known_error": "In our tests on 74 crystals, 83 quadrupole couplings of various elements lay typically 10% from the measured ones, and within 25% four times in five, though small ones can be far off."}, "notes": ["The gradients are for atoms at rest. Vzz is the tensor's principal value of largest size. A coupling is the size of eQVzz/h, for the isotope's tabulated quadrupole moment Q (Stone, IAEA, INDC(NDS)-0833, 2021). A site's number counts its element's sites in the structure's order.", "The remaining notes are on the crystal's structure and ground state.", "The gap in r²SCAN is typically 20 to 30% too narrow, by our tests."], "caution": "Some of these results are doubtful; see the notes after them.", "structure": {"cell": {"a": 3.864, "b": 17.317, "c": 12.316}, "sites": [["Sr", "4a", 0, 0.1164, 0], ["Sr", "4a", 0, 0.1298, 0.3616], ["Sc", "4a", 0, 0.2101, 0.6544], ["Al", "4a", 0, 0.4393, 0.2479], ["S", "4a", 0, 0.0495, 0.647], ["S", "4a", 0, 0.2919, 0.0176], ["S", "4a", 0, 0.3132, 0.3019], ["S", "4a", 0, 0.3516, 0.6769], ["S", "4a", 0, 0.5007, 0.4039]], "relaxed_in": "r²SCAN", "starting_structure": "a calculated one from the Alexandria database"}, "values": {"sites": {"Sr1": {"Vzz_1e21_V_per_m2": -4.68, "asymmetry": 0.59, "isotope": "87Sr", "quadrupole_coupling_size_MHz": 34.5, "highest_NQR_line_MHz": 5.59}, "Sr2": {"Vzz_1e21_V_per_m2": -2.29, "asymmetry": 0.78, "isotope": "87Sr", "quadrupole_coupling_size_MHz": 16.9, "highest_NQR_line_MHz": 2.68}, "Sc": {"Vzz_1e21_V_per_m2": 1.08, "asymmetry": 0.5, "isotope": "45Sc", "quadrupole_coupling_size_MHz": 5.76, "highest_NQR_line_MHz": 1.2}, "Al": {"Vzz_1e21_V_per_m2": -1.56, "asymmetry": 0.81, "Vzz_axis": "towards a neighbouring S", "isotope": "27Al", "quadrupole_coupling_size_MHz": 5.52, "highest_NQR_line_MHz": 1.51}, "S1": {"Vzz_1e21_V_per_m2": 6.82, "asymmetry": 0.17, "isotope": "33S", "quadrupole_coupling_size_MHz": 11.4, "highest_NQR_line_MHz": 5.75}, "S2": {"Vzz_1e21_V_per_m2": -1.97, "asymmetry": 0.95, "isotope": "33S", "quadrupole_coupling_size_MHz": 3.31, "highest_NQR_line_MHz": 1.89}, "S3": {"Vzz_1e21_V_per_m2": 2.53, "asymmetry": 0.46, "isotope": "33S", "quadrupole_coupling_size_MHz": 4.25, "highest_NQR_line_MHz": 2.2}, "S4": {"Vzz_1e21_V_per_m2": 1.7, "asymmetry": 0.8, "isotope": "33S", "quadrupole_coupling_size_MHz": 2.85, "highest_NQR_line_MHz": 1.57}, "S5": {"Vzz_1e21_V_per_m2": 5.05, "asymmetry": 0.28, "isotope": "33S", "quadrupole_coupling_size_MHz": 8.47, "highest_NQR_line_MHz": 4.29}}}, "ground_state": {"method": "r²SCAN", "program": "dft", "energy_above_hull_meV_per_atom": 12, "magnetic_order": "none"}, "notes_on_the_results": {"notes": ["By Löwdin's projections, Al's p orbital along the axis of Vzz holds 0.56 electrons, and the two across it 0.54 each on average. These counts move charge from anions to cations, so they compare only between sites with like neighbours, and to about 0.03 electron. In our tests an imbalance of under 0.2 electron followed the gradient poorly.", "Where the asymmetry is near 1, Vzz's sign and axis say little."]}, "run_times": {"this_property": ["r²SCAN single point with electric field gradients (18 atoms, 120 k-points): 27 s on 4 vCPUs (AMD EPYC).", "r²SCAN single point (18 atoms, 120 k-points): 38 s on 4 vCPUs (AMD EPYC).", "Together these used 4.3 vCPU-minutes."]}}